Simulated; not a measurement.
{"formula": "Lu2Mo3O12", "space_group": "C2/c", "property": "electronic permittivity and Born charges", "method": {"name": "HSE06 perturbation theory, with the ions held, on the structure from r²SCAN", "program": "dft", "known_error": "In our tests of HSE06 on 19 crystals without moments, the electronic permittivity was typically 2% from the measured one, and at worst 35% too low."}, "notes": ["The indices and the reflectance, at normal incidence, hold well below the gap and above the vibrations, and the polarisability is by Clausius and Mossotti's relation. A single permittivity is a mean over directions, and the single index and the reflectance follow from the mean electronic permittivity. The principal indices are listed lowest first, and the birefringence is their spread.", "Tensors have x along a and y in the plane of a and b, and a Born tensor is that of the atom at its site's listed position, with a row for each direction of the field. An element's sites are numbered in the structure's order.", "The structure's stability wasn't tested in HSE06.", "The remaining notes are on the crystal's structure and ground state.", "In a wide-gap oxide of Ti, V, Nb, Ta, Mo or W, the gap in r²SCAN is typically 0 to 15% below the measured edge of absorption, by our tests."], "values": {"electronic_permittivity": 4.02, "refractive_index": 2.0, "principal_refractive_indices": [1.982, 1.994, 2.035], "birefringence": 0.054, "reflectance_below_the_gap": 0.112, "electronic_polarisability_Å3_per_formula_unit": 26.2, "electronic_permittivity_tensor": [[4.09, 0, 0.09], [0, 3.98, 0], [0.09, 0, 3.98]], "born_charges_e": [{"site": "Lu", "mean": 4.51, "tensor": [[4.68, 0.15, -0.31], [-0.07, 4.16, -0.29], [0.25, -0.04, 4.69]]}, {"site": "Mo1", "mean": 4.96, "tensor": [[4.4, 0, 0.72], [0, 5.2, 0], [-0.27, 0, 5.29]]}, {"site": "Mo2", "mean": 5.21, "tensor": [[5.66, -0.2, 0.54], [-0.19, 5.13, -0.16], [0.15, -0.61, 4.84]]}, {"site": "O1", "mean": -2.09, "tensor": [[-3.25, -0.7, 0.06], [-0.83, -1.88, -0.51], [-0.09, -0.72, -1.12]]}, {"site": "O2", "mean": -1.75, "tensor": [[-1.11, -0.26, -0.36], [-0.51, -2.51, -1.24], [-0.36, -1.17, -1.62]]}, {"site": "O3", "mean": -2.2, "tensor": [[-1.24, -0.39, -0.5], [-0.48, -2.12, -0.94], [-0.42, -0.85, -3.25]]}, {"site": "O4", "mean": -2.33, "tensor": [[-3.84, -0.76, 0.13], [-0.67, -1.95, 0.23], [0.15, 0.08, -1.19]]}, {"site": "O5", "mean": -1.79, "tensor": [[-2.06, 1.27, 0.28], [1.15, -2.02, -0.41], [0.4, -0.33, -1.28]]}, {"site": "O6", "mean": -2.05, "tensor": [[-1.02, -0.31, -0.2], [-0.14, -1.42, 0.92], [0.06, 0.78, -3.71]]}]}, "structure": {"cell": {"a": 7.421, "b": 11.173, "c": 11.193, "beta": 109.12}, "sites": [["Lu", "8f", 0.1669, 0.123, 0.0902], ["Mo", "4e", 0, 0.8716, 0.25], ["Mo", "8f", 0.1492, 0.388, 0.5594], ["O", "8f", 0.0569, 0.4613, 0.9159], ["O", "8f", 0.0515, 0.2809, 0.4439], ["O", "8f", 0.1299, 0.207, 0.8934], ["O", "8f", 0.133, 0.0463, 0.457], ["O", "8f", 0.1729, 0.0381, 0.7205], ["O", "8f", 0.2348, 0.313, 0.7067]], "relaxed_in": "r²SCAN", "starting_structure": "a guess, made by putting other elements into another crystal's structure, and relaxing or resizing it with learned potentials"}, "ground_state": {"method": "r²SCAN", "program": "dft", "energy_above_hull_meV_per_atom": 8, "magnetic_order": "none"}, "notes_on_the_results": {"notes": ["The remaining notes are on the crystal's structure and ground state.", "The crystal lies 8 meV per atom above another structure of this formula, one from the Materials Project in space group Pbcn."]}, "run_times": {"this_property": ["HSE06 single point (34 atoms, 9 k-points): 16 s on 16 vCPUs (AMD EPYC).", "HSE06 DFPT permittivity and Born charges with their ground state (34 atoms, 9 k-points, further k-points of its own for the field's response): 2.9 min on 16 vCPUs (AMD EPYC).", "Together these used 51 vCPU-minutes."]}}